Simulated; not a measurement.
{"formula": "CrSnSbO6", "space_group": "P-31c", "property": "orbital make-up of the electronic states", "method": {"name": "r²SCAN+U (U = 1 eV on Cr), with Löwdin's projections of the states", "program": "our DFT code", "known_error": "In our tests on eleven compounds of Cr to Ni, VASP's U, which acts on other orbitals than our DFT code's, gave the d states 1 to 9 points more of the valence edge, in one made the lowest empty state another band's, and moved the d states' centre up by up to 0.4 eV and the anion's p down by up to 0.6 in the five where those were compared, while another choice of orbitals often changes a share by 10 to 60% of itself."}, "notes": ["Our DFT code projects the states on free atoms' orbitals, made orthogonal by Löwdin's method, and our own script averages over energy, so counts and shares are approximate.", "A shell's centre is the mean energy of the middle 80% of its filled states, over all its element's atoms, and its marks are the means around their 10% and 90% points. Its count includes its share of the bonds, so a formally empty shell has one too.", "What a shell has below the lowest energy that is counted, as in the 2s bands of N, O and F, is left out, so its count can be short.", "Energies are from the valence-band top, and states are counted down to −12 eV, or −17 for Sn 5s and Sb 5s. A shell may have gaps between its marks, so its centre is a mean and needn't be a level. Weight in a distant band can pull a mark far out, and the centre too.", "The U lowers the filled states of the shell that it acts on and raises the empty ones, so these figures depend on its size.", "The shares of the highest filled and the lowest empty state are means over any states that are degenerate with them. Those within 0.3 eV can differ, since a flatter band nearby can outweigh that state.", "The rest of the states lies in shells that aren't named, such as most elements' outer s, or in no orbital, as between the atoms. Most metals' empty p shells aren't projected on, so their neighbours' counts and shares take in part of that weight.", "These states are calculated without spin–orbit coupling, which would split Sb 5p and Sn 5p.", "The remaining notes are on the crystal's structure and ground state.", "In our tests on oxides, the gap in r²SCAN with a U missed measured ones by 0.5 eV on average, and was about as often too wide as too narrow.", "r²SCAN+U can choose the wrong magnetic order, or give one to a crystal that really has none."], "structure": {"cell": {"a": 5.083, "c": 8.888}, "sites": [["Cr", "2c", "1/3", "2/3", 0.25], ["Sn", "2b", 0, 0, 0], ["Sb", "2d", "2/3", "1/3", 0.25], ["O", "12i", 0, 0.3425, 0.6302]], "relaxed_in": "r²SCAN+U (U = 1 eV on Cr)", "starting_structure": "a calculated one from the Alexandria database"}, "values": {"filled_shells": {"Cr 3d": {"electrons_per_atom": 4.1, "centre_eV": -2.18, "lower_mark_eV": -5.4, "upper_mark_eV": -0.3}, "Sn 5s": {"electrons_per_atom": 0.6, "centre_eV": -7.67, "lower_mark_eV": -9.4, "upper_mark_eV": -4.8}, "Sn 5p": {"electrons_per_atom": 0.9, "centre_eV": -5.15, "lower_mark_eV": -7.3, "upper_mark_eV": -3.1}, "Sb 5s": {"electrons_per_atom": 0.7, "centre_eV": -8.79, "lower_mark_eV": -9.7, "upper_mark_eV": -5.0}, "Sb 5p": {"electrons_per_atom": 1.0, "centre_eV": -5.56, "lower_mark_eV": -7.2, "upper_mark_eV": -3.5}, "O 2p": {"electrons_per_atom": 5.0, "centre_eV": -3.46, "lower_mark_eV": -6.6, "upper_mark_eV": -1.3}}, "shares_within_0.3_eV_of_the_valence_band_top_percent": {"Cr 3d": 51, "O 2p": 46, "the rest": 2}, "shares_within_0.3_eV_of_the_conduction_band_bottom_percent": {"Sn 5s": 27, "O 2p": 23, "Sb 5s": 16, "Sn 5p": 1, "the rest": 33}, "shares_of_the_highest_filled_state_percent": {"O 2p": 50, "Cr 3d": 47, "the rest": 2}, "shares_of_the_lowest_empty_state_percent": {"Sn 5s": 27, "O 2p": 20, "Sb 5s": 16, "the rest": 36}}, "ground_state": {"method": "r²SCAN+U", "program": "our DFT code", "energy_above_hull_meV_per_atom": 56, "magnetic_order": "antiferromagnetic"}, "notes_on_the_results": {"notes": ["The remaining notes are on the crystal's structure and ground state.", "The crystal lies 56 meV per atom above another structure of this formula, one from the Materials Project in space group P4_2nm."]}, "run_times": {"this_property": ["Our DFT code, r²SCAN+U single point with density of states (36 atoms, 45 k-points, 539-point k-mesh for the density of states, spin-polarised): 6.7 min on 16 vCPUs (Intel Xeon)."]}}